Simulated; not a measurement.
{"formula": "Ca2Cu2US5", "space_group": "C2/m", "property": "effective masses", "method": {"name": "r²SCAN without spin–orbit coupling or phonons, as the bare bands' conductivity masses, averaged over each edge's carriers at 300 K", "program": "The DFT code and BoltzTraP2 26.3.1"}, "notes": ["A carrier's mass is the harmonic mean over directions.", "The distance to the next band is the least at one k-point, among the states within 0.1 eV of the edge.", "A density-of-states mass is that of one band with both spins which would hold as many carriers.", "The moments are held in their order, which a real crystal may have lost at 300 K. Another order, even of nearly the same energy, can halve or double a heavy mass.", "Values are capped at 50 mₑ. A heavier mass is only rough, and the interpolation's noise can make it far too light.", "In reality an actinide's 5f bands are much changed by spin–orbit coupling and by correlation, which are left out, so the figures for any edge that is made of them are only a rough guide.", "Coordinates of k are in the reciprocal axes of the conventional cell.", "The remaining notes are on the crystal's structure and ground state.", "A partly filled 5f shell has several states in r²SCAN, and a calculation can end in one that is up to 0.1 eV per atom above the lowest, with another gap and another ranking of the magnetic orders.", "The ground state's moments on uranium are the spins alone, without the orbital moments that spin–orbit coupling brings. The real moments on uranium, and their order, may be quite different, or they may vanish.", "r²SCAN puts the filled 5f levels of uranium too high and the empty ones too low, so the real gap may be much wider than r²SCAN's.", "The ground state's two gaps alone don't show whether spin–orbit coupling has inverted the bands.", "With spin–orbit coupling a gap in r²SCAN is usually too narrow, unless the bands are inverted, so it needn't be nearer the real one than the gap without.", "r²SCAN can choose the wrong magnetic order, or give one to a crystal that really has none."], "caution": "Some of these results are doubtful; see the notes after them.", "structure": {"cell": {"a": 12.501, "b": 3.86, "c": 9.376, "beta": 114.19}, "sites": [["Ca", "4i", 0.16, 0, 0.6933], ["Cu", "4i", 0.4333, 0, 0.6972], ["U", "2a", 0, 0, 0], ["S", "2d", 0, 0.5, 0.5], ["S", "4i", 0.1668, 0, 0.2956], ["S", "4i", 0.3857, 0, 0.0898]], "relaxed_in": "r²SCAN", "starting_structure": "a calculated one, made by putting other elements into a structure from the Materials Project or the Crystallography Open Database and relaxing it with the learned potential PET-OMat"}, "values": {"electron_mass_mₑ": 3.7, "electron_masses_by_direction_mₑ": {"at 8° from the normal to the ab plane": 2.5, "at 8° from a": 4.6, "along b": 5.1}, "electron_density_of_states_mass_mₑ": 3.1, "effective_density_of_conduction_states_at_300_K_per_cm3": 1.4e+20, "conduction_bottom_at": "zone-boundary point k = (1, 0, 0)", "distance_to_the_next_conduction_band_of_its_spin_eV": 0.03, "distance_to_the_conduction_bottom_of_the_other_spin_eV": 0.38, "hole_mass_mₑ": 3.2, "hole_masses_by_direction_mₑ": {"along b": 1.1, "at 11° from c": "over 50", "at 11° from the normal to the bc plane": "over 50"}, "hole_density_of_states_mass_mₑ": 5.0, "effective_density_of_valence_states_at_300_K_per_cm3": 2.8e+20, "valence_top_at": "zone-boundary point k = (1, 0, 0)", "distance_to_the_next_valence_band_of_its_spin_eV": 0.07, "distance_to_the_valence_top_of_the_other_spin_eV": 0.42}, "ground_state": {"method": "r²SCAN", "program": "dft", "energy_above_hull_meV_per_atom": 26, "magnetic_order": "ferromagnetic", "kind_of_order_is_decided_in_this_method": false}, "notes_on_the_results": {"notes": ["Spin–orbit coupling, which is left out, takes much of r²SCAN's gap, so the real masses may be far from these, and even several times lighter.", "Holes, whose edge lies at the zone-boundary point k = (1, 0, 0): 1.08 mₑ along b, 110 at 11° from c and 410 at 11° from the normal to the bc plane, with a harmonic mean of 3.20. Their density-of-states mass, that of one band with both spins which would hold as many carriers as all their valleys do, is 4.96 mₑ. At the edge's own wavevector, the next band of its spin lies 0.18 eV lower. Among the states within 0.1 eV of the edge, that vertical distance falls to about 0.07 eV. The other spin's edge lies about 0.42 eV lower.", "HSE06 puts the valence top at Γ, so the holes' masses may differ from these.", "The gap of these bands, 0.68 eV, is well under HSE06's, 1.64, so their edges may be other states than the real ones, or have other shapes.", "The remaining notes are on the crystal's structure and ground state.", "The magnetic order is undecided, since the lowest states are too close to rank with confidence.", "The gap depends on the order: in r²SCAN and on the same k-points, another state, with opposed spins and no net moment, has a gap that is 0.09 eV wider."], "on_the_method": {"known_error": "We have no test on magnets or on bands as narrow as its electrons' and holes', whose masses depend strongly on the functional, and whose real carriers often hop as small polarons."}}, "run_times": {"this_property": ["r²SCAN single point with band energies, 5 runs (10 atoms, 288 k-points, spin-polarised): from 32 s (bands at 85 k-points) to 63 s (bands at 256 k-points) on 16 vCPUs (Intel Xeon), summing to 4.0 min.", "BoltzTraP2, band interpolation and Boltzmann transport (10 atoms, 9 bands, 603 irreducible k-points): 8 s on 4 vCPUs (Intel Xeon).", "Together these used 64 vCPU-minutes."]}}